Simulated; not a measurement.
{"formula": "In2O(AsO4)", "space_group": "P-1", "property": "refractive index and optical absorption", "method": {"name": "r²SCAN by independent particles, moved to HSE06's gap, without excitons, local fields, phonons or spin–orbit coupling", "program": "dft", "known_error": "In our tests on 54 crystals with direct gaps over 1.2 eV, it missed the refractive index measured below the gap by 3% on average, while Abbe numbers were about a quarter too high, and absorption near the edge was often only half the measured."}, "notes": ["Local fields, which are strong in a molecule or a molecular ion, would lower the index most along its bonds, and can halve the birefringence.", "The onsets share the error of HSE06's gap. In our tests on 31 oxides and halides of Zn, Cd, Ga, In, Ge, Sn or Sb, HSE06's gap was nearly always narrower than the measured one, by 0.55 eV on average.", "Coordinates of k are in the reciprocal axes of the conventional cell.", "The remaining notes are on the crystal's structure and ground state.", "The gap of an oxide of Zn, Cd, In or tetravalent Sn in r²SCAN is often half the real one."], "values": {"refractive_index_at_long_wavelengths": 2.05, "electronic_permittivity": 4.21, "refractive_index_at_589_nm": 2.16, "refractive_index_at_589_nm_by_polarisation": {"at 21° from c": 2.04, "nearly perpendicular to the bc plane": 2.07, "at 8° from b": 2.35}, "birefringence_at_long_wavelengths": 0.188, "birefringence_at_589_nm": 0.306, "abbe_number": 11, "onset_of_direct_absorption_at_1_per_μm_eV": 3.14, "onset_above_band_gap_eV": 0.29, "onset_of_direct_absorption_at_10_per_μm_eV": 3.18, "direct_absorption_at_589_nm_per_μm": 0, "efficiency_of_an_ideal_solar_cell_0.5_μm_thick_by_direct_absorption_percent": 2.8}, "structure": {"cell": {"a": 5.326, "b": 6.494, "c": 6.962, "alpha": 107.34, "beta": 109.08, "gamma": 95.24}, "sites": [["In", "2i", 0.0642, 0.2852, 0.0115], ["In", "2i", 0.3373, 0.8735, 0.7398], ["As", "2i", 0.3359, 0.3201, 0.6011], ["O", "2i", 0.0846, 0.3081, 0.3714], ["O", "2i", 0.1981, 0.1679, 0.7168], ["O", "2i", 0.2557, 0.9842, 0.038], ["O", "2i", 0.3954, 0.7726, 0.4395], ["O", "2i", 0.4597, 0.5787, 0.7874]], "relaxed_in": "r²SCAN", "starting_structure": "a guess, made by putting other elements into another crystal's structure, and relaxing or resizing it with learned potentials"}, "ground_state": {"method": "r²SCAN", "program": "dft", "energy_above_hull_meV_per_atom": 62, "magnetic_order": "none"}, "notes_on_the_results": {"notes": ["Every transition is moved up by 0.58 eV, which makes the least direct gap 3.14 eV, as in HSE06. The band gap in HSE06 is 2.85 eV, and without phonons nothing is absorbed between the two.", "The transition across r²SCAN's least direct gap, at a point near k = (0.12, −0.47, 0.19), is allowed: its Kane energy 2|p|²/m is 2.34 eV, as a mean over polarisations.", "Some polarisation reaches 1 per μm at 3.14 eV, and at 3.49 eV all of them do, a spread of 0.35 eV. The first polarisation lies at 4° from b and the last at 36° from c, 90° apart.", "Up to 10 eV, the mean ε₂, smoothed by 0.1 eV, has peaks of 3.0 at 4.0 eV and 3.4 at 7.3 eV.", "Sunlight (AM1.5G) offers 2.7 mA/cm² above the band gap of 2.85 eV, of which a film 500 nm thick on a mirror, with no reflection at its front, absorbs 1.2 by direct transitions. With only the radiative loss of a perfect absorber with that gap, a film's efficiency would be 2.8%."]}, "run_times": {"this_property": ["HSE06 single point with band energies (16 atoms, 48 k-points, bands at 7 k-points): 23 s on 16 vCPUs (AMD EPYC).", "r²SCAN single point with independent-particle optics (16 atoms, 96 k-points, 48-point k-mesh for the optics, 118 bands, k·p interpolation between the k-points): 20 s on 16 vCPUs (AMD EPYC).", "r²SCAN single point with independent-particle optics (16 atoms, 96 k-points, 1 k-point for the optics, 26 empty bands): 10 s on 16 vCPUs (AMD EPYC).", "Together these used 14 vCPU-minutes."]}}